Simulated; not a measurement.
{"fragment": "cyclo[C(CHCH2)CHCHCHCH]", "formula": "C7H7", "covered_by": "Si*, 16 in the cell, or 15.3 a nm²", "face": "δ-Ni₂Si(100)", "about": "Part of a network of reactions for the thermal atomic layer deposition of Ni2Si on itself. The slab was cut from the crystal at rev-vdW-DF2's lattice (a = 5.016, b = 3.715, c = 7.040 Å), and is 6.9 Å thick, with its lowest 44% of atoms held and Ni outermost. In rev-vdW-DF2 it had the lowest surface energy, by only 1 to 3%, of 57 endings of 9 low-index faces that aren't polar, each in its smallest cell, at chemical potentials midway between those of the film's equilibria with its two neighbouring solids. In rev-vdW-DF2's tests of this slab with Cl, CO and an adatom, a finer k-mesh than the energies' moved an energy of adsorption by up to 0.007 eV (0.5%), a wider cell (where the site was the same) by 0.009 eV (0.7%), and more held layers by 0.07 eV (5.0%), where the percentages are of those energies' mean size. The film is taken to be this form of the crystal, though it may grow in another, or be amorphous.", "method": "Plane-wave PAW DFT in our DFT code. rev-vdW-DF2 made the structures and vibrations, from starts that learned potentials proposed, and r²SCAN+rVV10, optB88-vdW and RPBE are single points on those structures. optB88-vdW is close kin to rev-vdW-DF2, so their agreement shows little. RPBE has no dispersion, so it binds large fragments too weakly, to the slab and to each other. A star marks what is adsorbed. Energies are electronic, with no zero-point energy unless they say so. PET-MAD ran with D3 dispersion. The slab is Ni48Si24, with its lowest 32 atoms held, in a cell of 1.05 nm² by 27.5 Å, with a dipole correction. Its k-mesh is 2×2 shifted for structures and 3×3 for energies, which are extrapolated from a Gaussian smearing of 0.2 eV. Each energy had a search for lower electronic states. rev-vdW-DF2's also tested for a magnet, and the other methods have spin only where it found one. In a bond or a structure the slab's atoms are marked (s) and the layer's (l), and z is from the slab's highest atom under the layer alone. Atoms count as bonded within 1.22 times the sum of their covalent radii plus 0.1 Å, and hollows of different stacking aren't told apart. Wavenumbers are with the slab held still, so by the reduced mass the stretch of a bond to one of its atoms is too low, by up to about half where that atom is much the lighter. The layer is held still too, so the stretch of a heavy atom's bond to one of its light atoms can be several times too low. The layer serves as the surface. Its atoms stay near their places in the lowest arrangement found in which all touch the slab, and none of the slab's moves by over about 1.8 Å. Each energy is taken against that layer alone. Whatever the equation names is added to the whole layer. Whether such a layer would form, or last at a process's temperature, isn't tested here.", "the_layer_alone_in_rev-vdW-DF2": {"copies_by_their_bonds": {"Si to 3 Ni and 2 Si": 5, "Si to 1 Ni": 4, "Si to 2 Ni": 3, "Si to 2 Ni and 1 Si": 2, "Si to 3 Ni and 3 Si": 1, "Si to 3 Ni": 1}, "contacts_of_bonding_length_between_copies": {"Si–Si": 23}}, "known_errors": ["Against 9 binding energies of H, O and small molecules on Ru, Rh and Ir, derived from measurements, the mean absolute error was 0.33 eV (29% of the mean size) in rev-vdW-DF2, 0.49 (43%) in r²SCAN+rVV10, 0.33 (29%) in optB88-vdW and 0.29 (25%) in RPBE. In rev-vdW-DF2, all of them were too strong. RPBE's error is mostly that of NH₃ and two alkanes, which it binds too weakly or not at all. In rev-vdW-DF2, 7 differences between them of over 0.2 eV (0.61 on average) were 25% off, and 100% had the right sign. So rev-vdW-DF2 missed our pass mark (0.2 eV and 25%, with differences under 50% off and 85% right in sign). Trends between faces are barely tested. No measured case had a halogen, a precursor or a large ligand, or was on Mo or a compound.", "That check is of clean faces. Among spectators only two values were checked, water's binding among O on Ru and CO's barrier to burning among O on Rh (with 0.44 of a layer, against the measured 0.5), and the mean absolute error was 0.18 eV (20% of the mean size) in rev-vdW-DF2, 0.33 (37%) in r²SCAN+rVV10, 0.18 (21%) in optB88-vdW and 0.27 (30%) in RPBE. These are too few for a pass.", "A lower arrangement may exist. A fragment that is no step's reactant has seldom had such a start.", "Of 161 random states and tops on covered faces, a search twice as long from another seed found one lower by over 0.1 eV for 29 (18%), by 1.12 eV at most, and only a higher one for 25. It found one for 1 of the 2 that had none.", "In 14 random cases with no spin in the narrower cells, VASP's r²SCAN+rVV10 gave the saddles' heights over their two ends within 0.008 eV of this program's on average (1.0% of their mean size), and 0.04 eV at worst."], "search": "The learned potential PET-MAD relaxed 112 starts, and then 96 changes to the lowest. Another learned potential relaxed the lowest again, with more starts. DFT relaxed 3 of the proposed structures.", "reaction": "7 CH4(g) → cyclo[C(CHCH2)CHCHCHCH]* + 10.5 H2(g)", "its_energy_eV": {"covered": {"rev-vdW-DF2": 7.08, "r²SCAN+rVV10": 8.02, "optB88-vdW": 7.01, "RPBE": 9.11, "range": "2.10 eV, 27% of their mean size (1.01 eV without RPBE)", "signs": "agree"}, "clean": {"rev-vdW-DF2": 6.02, "r²SCAN+rVV10": 6.85, "optB88-vdW": 6.05, "RPBE": 8.31}}, "rise_from_the_clean_face_eV": {"rev-vdW-DF2": 1.06, "r²SCAN+rVV10": 1.17, "optB88-vdW": 0.96, "RPBE": 0.81, "range": "0.36 eV, 36% of their mean size (0.21 eV without RPBE)", "signs": "agree"}, "in_rev-vdW-DF2": {"bonded": "C to 1 Si (×3)", "bonded_on_the_clean_face": "C to 1 Ni (×5)", "bonds_to_the_slab_Å": {"C1–Si(l)": [1.95], "C4–Si(l)": [1.94], "C7–Si(l)": [2.01]}, "own_bonds_Å": {"C1–C4": 1.54, "C4–C6": 1.5, "C6–C7": 1.5, "C7–C9": 1.47, "C9–C11": 1.37, "C6–C13": 1.38, "C11–C13": 1.44}, "bader_charge_e": -1.69, "bader_charges_e": {"C1": -0.62, "C4": -0.56, "C6": -0.06, "C7": -0.52, "C9": -0.06, "C11": -0.04, "C13": -0.05}, "work_function_eV": {"the_layer_alone": 4.84, "with_it": 4.54}, "structure_Å": "C1 0.00 0.00 3.78; H2 -0.12 -0.51 4.75; H3 -0.69 0.86 3.79; C4 1.44 0.47 3.51; H5 1.59 1.53 3.80; C6 2.51 -0.42 4.07; C7 3.88 -0.58 3.49; H8 4.45 0.32 3.20; C9 4.55 -1.58 4.33; H10 5.59 -1.90 4.20; C11 3.64 -2.07 5.23; H12 3.82 -2.87 5.95; C13 2.39 -1.37 5.06; H14 1.49 -1.59 5.63; Si(l) -0.71 -1.11 2.35; Si(l) 1.52 0.18 1.59; Si(l) 3.26 -1.47 1.80"}, "run_times": ["a search for a fragment's layers with the learned potential PET-MAD (97 atoms): 3,870 s on 16 vCPUs (AMD EPYC).", "anneals by molecular dynamics, and relaxations with a learned potential, and not DFT (88 atoms): 92 s on one shared H100.", "relaxations with a learned potential, and not DFT, 2 runs (88 to 102 atoms): 1 to 18 s each on one shared H100.", "rev-vdW-DF2 relaxation of a slab in our DFT code, 8 runs (88 to 102 atoms): 44 to 492 s each on 16 vCPUs (AMD EPYC, Intel Xeon).", "rev-vdW-DF2 single point on a slab in our DFT code, with a search for lower electronic states, 5 runs (88 to 102 atoms): 26 to 667 s each on 16 vCPUs (AMD EPYC, Intel Xeon).", "a search for a fragment's poses with the learned potential PET-MAD (102 atoms): 1,438 s on 16 vCPUs (Intel Xeon).", "r²SCAN+rVV10 single point on a slab in our DFT code, with a search for lower electronic states, 2 runs (88 to 102 atoms): 171 to 233 s each on 16 vCPUs (AMD EPYC).", "optB88-vdW single point on a slab in our DFT code, with a search for lower electronic states, 2 runs (88 to 102 atoms): 95 to 98 s each on 16 vCPUs (AMD EPYC, Intel Xeon).", "RPBE single point on a slab in our DFT code, with a search for lower electronic states, 2 runs (88 to 102 atoms): 58 to 87 s each on 16 vCPUs (AMD EPYC, Intel Xeon).", "rev-vdW-DF2 force constants of an adsorbate by finite differences in our DFT code, 3 runs (102 atoms): 503 to 596 s each on 16 vCPUs (AMD EPYC)."]}